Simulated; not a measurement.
{"formula": "Sb2Te3", "space_group": "R-3m", "property": "point defect", "of": {"defect": "As on Te's site", "site": ["Te", "6c", 0, 0, 0.2148]}, "method": {"name": "HSE06 supercell at one k-point, with the atoms relaxed from where r²SCAN+rVV10 left them after a search in PBEsol, and corrected for its size, with r²SCAN+rVV10's changes of energy in a larger supercell of 95 atoms", "program": "VASP 6.6.1, with our DFT code for the band gap and the permittivities, and pydefect 0.10.1 for the correction", "known_error": "Only two deep acceptors' levels were checked, which were 0.06 and 0.13 eV deeper than measured; those tests had no larger supercell and no relaxation in the hybrid."}, "notes": ["Only the nearest neighbours are listed, so longer bonds may be left out. An element's sites are numbered in the order in which the structure lists them.", "A shallow level's depth isn't the hybrid's own, since the model takes its mass and permittivity from the study in r²SCAN.", "The remaining notes are on the crystal's structure and ground state.", "The ground state's two gaps alone don't show whether spin–orbit coupling has inverted the bands.", "Without spin–orbit coupling, a narrow gap in r²SCAN+rVV10 of a compound of Sb, Te, Hg or Tl can be too wide as well as too narrow.", "With spin–orbit coupling a gap in r²SCAN+rVV10 is usually too narrow, unless the bands are inverted, so it needn't be nearer the real one than the gap without."], "caution": "Some of these results are doubtful; see the notes after them.", "structure": {"cell": {"a": 4.284, "c": 30.999}, "sites": [["Sb", "6c", 0, 0, 0.3971], ["Te", "3a", 0, 0, 0], ["Te", "6c", 0, 0, 0.2148]], "relaxed_in": "r²SCAN+rVV10", "starting_structure": "a measured one from the Crystallography Open Database"}, "values": {"host_band_gap_eV": 0.45, "stable_charges": [0, -1], "transition_levels": [{"charges": "0/-1", "above_valence_band_eV": 0.0, "below_conduction_band_eV": 0.45, "kind": "shallow acceptor"}]}, "ground_state": {"method": "r²SCAN+rVV10", "program": "our DFT code", "energy_above_hull_meV_per_atom": 0, "magnetic_order": "none"}, "notes_on_the_results": {"notes": ["Charges from +1 to −1 were calculated, in a supercell of 50 atoms whose images lie 11.3 Å apart. There, at one mean-value k-point, away from Γ, VASP relaxed 20 defect structures with PBEsol, and then, with r²SCAN+rVV10, the best at each charge that the defect held. A relaxation stops, often at its first step in the second functional, once it is predicted to gain under 4 meV more in the first or 8 meV in the second, and that gain is counted. One that runs out of steps may have up to 50 meV left. The size correction (after Kumagai and Oba) uses a static permittivity of 26 to over 200 by axis, from our DFT code's perturbation theory with r²SCAN. That functional gives this crystal a direct gap of only 0.31 eV, so the permittivity is a rough one, from a coarse k-mesh that avoids the points of high symmetry. Each of two sites of Te had its own search through the charges. The numbers here are for the site Te2, on which the defect costs least in r²SCAN+rVV10, to within 0.05 eV, at a charge of −1.", "VASP then relaxed the perfect cell and three of the defect's structures in HSE06, on the same lattice but without dispersion forces. The perfect cell's atoms moved by up to 0.06 Å, which gained 0.09 eV, and the defect's structures were given the same moves beforehand. The valence-band top is the perfect cell's highest level, moved by r²SCAN's step from its k-point to the true top. The gap of 0.45 eV is HSE06's by our DFT code on r²SCAN's structure, plus the 0.01 eV by which relaxing widened it at the cell's k-point. These values leave out spin–orbit coupling, which narrows the ground state's gap by 0.20 eV.", "With r²SCAN+rVV10, VASP also relaxed the states that are stable or nearly so in a larger supercell, of 95 atoms whose images lie 14.9 Å apart, and corrected them likewise. That changed their energies by −0.01 eV at −1. HSE06 wasn't run in that cell, and its energies at those charges are given the same changes.", "As the Fermi level rises through the gap, the defect's charge goes from 0 to −1. (0/−1) is shallow: no deeper state of its hole was found, and a hydrogen-like model with a calculated band mass of 0.14 free-electron masses binds it by under 0.01 eV. No positive state was found to be stable in the gap (though the crossing (+1/−1) lies only 0.41 eV inside the valence band).", "Counting from the valence-band top, the study from r²SCAN+rVV10's energies, in HSE06's gap of 0.44 eV on r²SCAN's structure, has (0/−1) shallow, under 0.01 eV from the valence-band top by a hydrogen-like model.", "At a charge of −1, it has 3 Sb at 2.73 Å, where Te had 3 Sb at 2.98 Å.", "In HSE06 some of the charge is in a band at a charge of 0, so that state is left out.", "The defect's own relaxation in HSE06 gained 0.06 eV at +1 and 0.01 eV at −1.", "The levels on the other site are only for information, and are from r²SCAN+rVV10's energies in the first supercell, counted from HSE06's valence-band top. On Te1 it costs 0.12 eV more in mid-gap, and has (0/−1) shallow, under 0.01 eV from the valence-band top by a hydrogen-like model.", "These further numbers aren't settled. A state at a charge of 0 isn't counted, since some of the charge is in a band. If it is counted, then by HSE06's own states, at +1, 0 and −1, (0/−1) lies 0.16 eV inside the valence band. The energy of so spread a hole depends on the cell. At its one k-point, the perfect crystal's highest filled level lies 0.29 eV below the valence-band top, and the hole gains up to 0.08 eV by exchange with itself.", "The remaining notes are on the crystal's structure and ground state.", "Learned potentials relaxed some other structures of this formula and put them higher, and DFT didn't calculate them, so one may still be lower."]}, "run_times": {"this_property": ["Our DFT code, r²SCAN single point, 2 runs (5 atoms): 3 s (64 k-points) and 5 s (338 k-points) on 4 vCPUs (AMD EPYC 9R45).", "Our DFT code, r²SCAN single point with band energies (5 atoms, 169 k-points, bands at 88 k-points): 3 s on 16 vCPUs (Intel Xeon).", "Our DFT code, r²SCAN single point with band energies, 4 runs (5 atoms): from 3 s (121 k-points, bands at 4 k-points) to 5 s (169 k-points, bands at 23 k-points) on 4 vCPUs, summing to 16 s.", "Our DFT code, HSE06 single point with band energies (5 atoms, 100 k-points, bands at 8 k-points): 64 s on 16 vCPUs (AMD EPYC).", "Our DFT code, r²SCAN DFPT permittivity and Born charges with their ground state (5 atoms, 50 k-points): 73 s on 4 vCPUs (AMD EPYC).", "Our DFT code, r²SCAN DFPT Γ-point phonons with their ground state (5 atoms, 50 k-points): 2.5 min on 4 vCPUs (AMD EPYC).", "pydefect, finite-size charge corrections, 21 runs: 2 to 3 s each on 4 vCPUs, summing to 57 s.", "Its runs, timed or not, include those on the perfect crystal, and the semilocal search for the defect's structures."]}}